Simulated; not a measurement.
{"formula": "BaAg2NpBr8", "space_group": "P-1", "property": "relaxed structure and formation energy", "method": {"name": "r²SCAN+U (U = 1 eV on Np)", "program": "dft", "known_error": "On 18 oxides and halides of Np and Pu in our tests, each left out of the fit of its elements' energies, it missed measured formation enthalpies by 0.04 eV per atom on average, but, partly against estimated enthalpies, it put some halides 0.05 to 0.27 too low."}, "notes": ["A learned potential took the relaxation's first steps, and DFT finished it. No distortion of lower symmetry was looked for, except any that an order of spins or orbitals brings, so the crystal may be unstable against one.", "The values with spin–orbit coupling rest on a further run, with no atom moved and the spins started along c. All the others leave it out.", "The hull is built from a list of measured and predicted phases of these elements, in the same method. Most of those were relaxed by a learned potential and then loosely by DFT, which in a few left the potential's cell as it was.", "The energies of the metals with a U, and of O₂, F₂ and Cl₂, each have a shift that is fitted to measured formation enthalpies.", "In our tests on halides, partly against estimated enthalpies, the method favoured trivalent Np too much, by up to 0.25 eV per atom, which bears on the energy above the hull.", "A label such as Br1 counts that element's sites, in the structure's order.", "Our list of phases has no other structure of this formula, so none was compared.", "The moments on neptunium are the spins alone, without the orbital moment, which opposes the spin and is usually as large or larger. The real moments on neptunium, and their order, may be quite different, or they may vanish.", "Neptunium has no stable isotope, so this crystal is radioactive.", "The formation energy isn't corrected for spin–orbit coupling.", "In our tests on NpO₂ and PuO₂, the gap in r²SCAN+U was 0.9 to 1.4 eV too narrow (against the measured gaps in McCleskey et al., J. Appl. Phys. 113, 013515, 2013).", "r²SCAN+U can choose the wrong magnetic order, or give one to a crystal that really has none."], "caution": "Some of these results are doubtful; see the notes after them.", "values": {"formation_energy_eV_per_atom": -1.428, "energy_above_hull_meV_per_atom": 39, "band_gap_eV": 1.06, "gap_is_direct": true, "least_direct_gap_eV": 1.06, "density_g_per_cm3": 4.83, "volume_Å3_per_atom": 35.2, "magnetic_order": "ferromagnetic", "kind_of_order_is_decided_in_this_method": false, "net_moment_μB_per_formula_unit": 3.0, "band_gap_with_spin_orbit_eV": 1.07, "dimensions_of_bonding": 3, "is_polar": false, "nearest_neighbours_Å": {"Ag–Br": 2.61, "Np–Br": 2.76, "Ba–Br": 3.2}, "neighbours": {"Ag": "4 Br at 2.61 to 2.94 Å [AgBr₄, with angles of 95 to 152°]", "Ba": "6 Br (2 at 3.20, 2 at 3.26 and 2 at 3.35 Å) [BaBr₆ octahedron, angles 72 to 108°]", "Np": "6 Br (4 at 2.76 and 2 at 2.83 Å) [NpBr₆ octahedron]", "Br1": "1 Np at 2.83 Å, 1 Ag at 2.94 Å and 1 Ba at 3.35 Å", "Br2": "1 Np at 2.76 Å and 1 Ba at 3.26 Å", "Br3": "1 Ag at 2.61 Å and 1 Np at 2.76 Å", "Br4": "2 Ag at 2.62 and 2.81 Å (85° apart) and 1 Ba at 3.20 Å"}, "shortest_distances_of_other_pairs_Å": {"Ag–Ag": 3.66}, "lowest_mixture_of_other_formulas": [{"formula": "Ag2NpBr6", "space_group": "R-3", "share_of_atoms": 0.75, "formation_energy_eV_per_atom": -1.106, "structure_is_from": "Alexandria"}, {"formula": "BaBr2", "space_group": "Pnma", "share_of_atoms": 0.25, "formation_energy_eV_per_atom": -2.547, "structure_is_from": "the Materials Project"}], "energy_above_that_mixture_meV_per_atom": 39}, "structure": {"cell": {"a": 6.806, "b": 7.212, "c": 9.354, "alpha": 69.68, "beta": 90.07, "gamma": 79.57}, "sites": [["Ag", "2i", 0.5094, 0.3108, 0.1914], ["Ba", "1a", 0, 0, 0], ["Np", "1b", 0, 0, 0.5], ["Br", "2i", 0.0884, 0.2665, 0.2149], ["Br", "2i", 0.1324, 0.2208, 0.6568], ["Br", "2i", 0.3735, 0.7628, 0.5249], ["Br", "2i", 0.4425, 0.7338, 0.0735]], "relaxed_in": "r²SCAN+U (U = 1 eV on Np)", "before_relaxation": {"source": "a calculated one from the Alexandria database", "space_group": "P-1", "cell": {"a": 6.981, "b": 7.515, "c": 9.388, "alpha": 71.09, "beta": 89.83, "gamma": 79.65}, "sites": [["Ag", "2i", 0.4931, 0.3358, 0.1882], ["Ba", "1a", 0, 0, 0], ["Np", "1b", 0, 0, 0.5], ["Br", "2i", 0.1036, 0.2446, 0.2221], ["Br", "2i", 0.1298, 0.2117, 0.6597], ["Br", "2i", 0.362, 0.7655, 0.5317], ["Br", "2i", 0.4286, 0.7341, 0.0686]]}}, "notes_on_the_results": {"notes": ["Another state ties with parallel spins, which are shown by convention.", "The lowest orders that were compared lie within 1 meV per magnetic atom of each other, so in this method the crystal would order only below about 10 K, if at all, unless other pairs of spins couple more strongly.", "Through its 4 Br, Ag shares an edge with 1 Ag, and corners with 3 Ba and 2 Np. Through its 6 Br, Ba shares edges with 2 Np, and corners with 6 Ag. Through its 6 Br, Np shares edges with 2 Ba, and corners with 4 Ag.", "The formation energy is relative to fcc Ag, bcc Ba, Np's fitted energy and solid Br₂.", "The magnetic order is undecided, since the lowest states are too close to rank with confidence.", "Occupations of the f shells' natural orbitals, out of 1 for each spin, with U = 1 eV on Np: Np, majority 1.00 × 3, 0.20, 0.17, 0.14, 0.00 and minority 0.11, 0.10, 0.08, 0.03, 0.02 × 2, 0.00. These 5f orbitals are found without spin–orbit coupling, which would mix them, so the real states are combinations of them.", "The electrons with a U may settle in several states, and this is the lowest that a search found in this cell.", "The band gap is direct, at the zone-boundary point k = (0, 0, 0.5). Both edges of the gap belong to the majority spin. The conduction bands are as low at the zone-boundary point k = (0.5, 0, 0), to within 0.01 eV. Here k is in the reciprocal axes of the conventional cell."]}, "run_times": {"relaxation_and_ground_state": ["The learned potential PET-OMat, first guess at the structure, which DFT may not use (12 atoms): 9 s on 4 vCPUs (Intel Xeon).", "r²SCAN+U single point, 12 runs (12 atoms): from 29 s (18 k-points, spin-polarised, light settings) to 3.9 min (24 k-points, spin-polarised) on 4 vCPUs (Intel Xeon), summing to 14 min.", "r²SCAN+U single point, 7 runs (24 atoms, spin-polarised, light settings): from 13 s (9 k-points) to 44 s (12 k-points) on 16 vCPUs, summing to 3.4 min.", "r²SCAN+U search for the lowest filling of the orbitals, 2 runs (12 atoms, 8 k-points, spin-polarised, light settings): 22 s to 3.6 min each on 4 vCPUs.", "r²SCAN+U relaxation, 4 runs (spin-polarised): from 3.1 min (12 atoms, 120 k-points, 2 steps) to 7.2 min (24 atoms, 60 k-points, 2 steps) on 16 vCPUs (Intel Xeon), summing to 20 min.", "r²SCAN+U single point with band energies, 3 runs (12 atoms, spin-polarised): from 45 s (18 k-points, bands at 16 k-points) to 2.9 min (120 k-points, bands at 105 k-points) on 16 vCPUs (Intel Xeon), summing to 6.4 min.", "r²SCAN+U+SOC single point with band energies (12 atoms, 18 k-points, bands at 16 k-points): 4.0 min on 16 vCPUs (Intel Xeon).", "Together these used 10 vCPU-hours."]}}